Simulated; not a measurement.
{"formula": "Sb2Te2Se", "space_group": "R-3m", "property": "refractive index and optical absorption", "method": {"name": "r²SCAN+rVV10 by independent particles, moved to HSE06's gap, without excitons, local fields, phonons or spin–orbit coupling", "program": "dft", "known_error": "In our test on PbTe, whose gap spin–orbit coupling nearly closes, this method falsely made it a solar cell of 28% efficiency."}, "notes": ["Local fields would lower the index and the absorption most for light polarised perpendicular to its layers. In our tests on four layered semiconductors, that index less the one within the layers was 0.2 to 0.6 too high, so a large birefringence may be half the real one, and a small one many times too small or of the wrong sign. If p, d or f levels of Sb and Te form a band edge, spin–orbit coupling mixes them, which can brighten a weak or forbidden transition, though not one that parity forbids.", "The remaining notes are on the crystal's structure and ground state.", "The ground state's two gaps alone don't show whether spin–orbit coupling has inverted the bands.", "Without spin–orbit coupling, a narrow gap in r²SCAN+rVV10 of a compound of Sb, Te, Hg or Tl can be too wide as well as too narrow.", "With spin–orbit coupling a gap in r²SCAN+rVV10 is usually too narrow, unless the bands are inverted, so it needn't be nearer the real one than the gap without."], "caution": "Some of these results are doubtful; see the notes after them.", "values": {"refractive_index_at_long_wavelengths": 5.4, "electronic_permittivity": 29.2, "refractive_index_at_589_nm": 5.85, "refractive_index_at_589_nm_by_polarisation": {"across c": 5.38, "along c": 7.05}, "birefringence_at_long_wavelengths": 0.554, "birefringence_at_589_nm": 1.667, "abbe_number": null, "onset_of_direct_absorption_at_1_per_μm_eV": 0.72, "onset_above_band_gap_eV": 0.37, "onset_of_direct_absorption_at_10_per_μm_eV": 1.13, "direct_absorption_at_589_nm_per_μm": 77, "efficiency_of_an_ideal_solar_cell_0.5_μm_thick_by_direct_absorption_percent": 6.2}, "structure": {"cell": {"a": 4.199, "c": 30.501}, "sites": [["Sb", "6c", 0, 0, 0.3919], ["Te", "6c", 0, 0, 0.218], ["Se", "3a", 0, 0, 0]], "relaxed_in": "r²SCAN+rVV10", "starting_structure": "a measured one from the Crystallography Open Database"}, "ground_state": {"method": "r²SCAN+rVV10", "program": "dft", "energy_above_hull_meV_per_atom": 0, "magnetic_order": "none"}, "notes_on_the_results": {"notes": ["Spin–orbit coupling takes much of HSE06's gap, so this spectrum, which lacks it, may be far from the real one.", "Every transition is moved up by 0.16 eV, which makes the least direct gap 0.35 eV, as in HSE06. That is also its band gap.", "The transition across r²SCAN+rVV10's least direct gap, at Γ, is weak: its Kane energy 2|p|²/m is 0.93 eV, as a mean over polarisations (0.00 across c and 2.8 along c). The first transition at that point whose mean Kane energy is 1 eV or more lies 0.45 eV higher.", "Direct absorption that is under 1 per μm, but can still matter in a thick piece, begins at the least direct gap of 0.35 eV.", "The polarisations' onsets lie close together: their spread, from where one reaches 1 per μm to where all do, is 0.04 eV.", "Up to 7 eV, the mean ε₂, smoothed, has a peak of 50 at 2.4 eV.", "Light of 589 nm lies above the direct gap, so the index there is the real part of a complex one, which we haven't tested and which can change fast with the wavelength. The mean index doesn't rise from 656 nm to 486, where it is 5.97 and 4.52, so it has no Abbe number.", "Sunlight (AM1.5G) offers 67.9 mA/cm² above the band gap of 0.35 eV, of which a film 500 nm thick on a mirror, with no reflection at its front, absorbs 60.9. With only the radiative loss of a perfect absorber with that gap, a film's efficiency would be 6.2%.", "Spin–orbit coupling, which is left out, leaves little or no band gap, and may move the onsets too. A solar cell's efficiency could be far from this one.", "The onsets share the error of HSE06's gap. In our tests on 27 semiconductors to which it gave under 1 eV, HSE06 missed the measured gap by 0.2 eV on average.", "The remaining notes are on the crystal's structure and ground state.", "Learned potentials relaxed some other structures of this formula and put them higher, and DFT didn't calculate them, so one may still be lower."]}, "run_times": {"this_property": ["HSE06 single point with band energies, 4 runs (5 atoms, 100 k-points): from 28 s (bands at 3 k-points) to 53 s (bands at 4 k-points) on 16 vCPUs (AMD EPYC), summing to 2.5 min.", "r²SCAN+rVV10 single point with independent-particle optics, 2 runs (5 atoms, 338 k-points): 11 s (1 k-point for the optics, 8 empty bands) and 27 min (28 empty bands) on 4 vCPUs (AMD EPYC).", "Together these used 2.5 vCPU-hours."]}}